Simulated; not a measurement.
{"fragment": "CNH2", "formula": "CH2N", "face": "tetragonal MoSi₂(112)", "about": "Part of a network of reactions for the thermal atomic layer deposition of MoSi2 on itself. The slab was cut from the crystal at rev-vdW-DF2's lattice (a = 3.215, c = 7.867 Å), and is 8.3 Å thick, with its lowest 57% of atoms held and Si outermost. In rev-vdW-DF2 it had the lowest surface energy of 19 endings of 9 low-index faces that aren't polar, each in its smallest cell, at chemical potentials midway between those of the film's equilibria with its two neighbouring solids. In rev-vdW-DF2's tests of this slab with Cl, CO and an adatom, a finer k-mesh than the energies' moved an energy of adsorption by up to 0.02 eV (1.8%), a wider cell (where the site was the same) by 0.03 eV (2.3%), and more held layers by 0.09 eV (7.4%), where the percentages are of those energies' mean size. Its outer atoms shift off their symmetric places, in patterns that lie within 0.02 eV a cell of one another. The film is taken to be this form of the crystal, though it may grow in another, or be amorphous.", "method": "Plane-wave PAW DFT. rev-vdW-DF2 made the structures and vibrations, from starts that learned potentials proposed, and r²SCAN+rVV10, optB88-vdW and RPBE are single points on those structures. optB88-vdW is close kin to rev-vdW-DF2, so their agreement shows little, and RPBE has no dispersion, so it binds large fragments too weakly. A star marks what is adsorbed. Each fragment is alone in its cell on a clean face, where a film that grows is crowded and rough. Energies are electronic, with no zero-point energy unless they say so. The slab is Mo24Si60, with its lowest 48 atoms held, in a cell of 1.24 nm² by 25 Å, with a dipole correction. Its k-mesh is 2×2 shifted for structures and 3×3 for energies, which are extrapolated from a Gaussian smearing of 0.2 eV. Each energy had a search for lower electronic states. rev-vdW-DF2's also tested for a magnet, and the other methods have spin only where it found one. Free molecules and solids were relaxed in rev-vdW-DF2 too, in cells and meshes of their own, and each method has one cutoff for them and the slab. Atoms count as bonded within 1.22 times the sum of their covalent radii plus 0.1 Å, and hollows of different stacking aren't told apart. Wavenumbers are with the slab held still, so by the reduced mass the stretch of a bond to one of its atoms is too low, by up to about half where that atom is much the lighter.", "search": "The learned potential PET-MAD relaxed 40 starts, which were made by docking it at random sites. It then tried 16 changes to the lowest. Another learned potential relaxed 96 more starts. DFT relaxed 5 of the proposed structures.", "known_errors": ["Against 9 binding energies of H, O and small molecules on Ru, Rh and Ir, derived from measurements, the mean absolute error was 0.33 eV (29% of the mean size) in rev-vdW-DF2, 0.49 (43%) in r²SCAN+rVV10, 0.33 (29%) in optB88-vdW and 0.29 (25%) in RPBE. In rev-vdW-DF2, all of them were too strong. RPBE's error is mostly that of NH₃ and two alkanes, which it binds too weakly or not at all. In rev-vdW-DF2, 7 differences between them of over 0.2 eV (0.61 on average) were 25% off, and 100% had the right sign. So rev-vdW-DF2 missed our pass mark (0.2 eV and 25%, with differences under 50% off and 85% right in sign). Trends between faces are barely tested. No measured case had a halogen, a precursor or a large ligand, or was on Mo or a compound.", "A random 75 early fragments were searched again, about three times as hard and from another seed. In rev-vdW-DF2 that found a state over 0.1 eV lower (3% of a mean formation energy) in 6 of them, by at most 0.8 eV. The larger ones among them had had about 50 to 65 starts on PET-MAD, where later ones have 112."], "first_starts_that_became_something_else_on_PET-MAD": {"CNH* + H*": 1}, "formation_energy_eV": {"reaction": "CH4(g) + NH3(g) → CNH2* + 2.5 H2(g)", "rev-vdW-DF2": 1.54, "r²SCAN+rVV10": 1.73, "optB88-vdW": 1.52, "RPBE": 2.17, "range": "0.65 eV, 37% of their mean size (0.21 eV without RPBE)", "signs": "agree"}, "in_rev-vdW-DF2": {"bonded": "C to 1 Mo and 2 Si", "bonds_to_the_slab_Å": {"C1–Si(s)": [1.84, 1.87], "C1–Mo(s)": [2.47]}, "own_bonds_Å": {"C1–N2": 1.38, "N2–H3": 1.02, "N2–H4": 1.02}, "bader_charge_e": -1.37, "bader_charges_e": {"C1": -1.07, "N2": -1.05, "H3": 0.38, "H4": 0.38}, "work_function_eV": {"clean": 4.58, "with_it": 4.18}, "d_band_centre_of_the_bonded_atoms_when_clean_eV": -0.28, "largest_move_of_a_slab_atom_Å": 0.5, "wavenumbers_cm-1": "113 198 328 346 395 468 646 1159 1226 1594 3407 3509", "poses_and_their_eV_above_it_on_the_structures_mesh": [["C to 1 Mo and 2 Si", 0.0], ["C to 1 Mo and 2 Si; N to 1 Mo", 0.32]], "structure_Å": "C1 0.00 0.00 0.72; N2 -0.38 -0.23 2.02; H3 -1.37 -0.40 2.21; H4 0.25 -0.78 2.61; Mo(s) -0.11 -1.61 -1.15; Si(s) -1.06 0.90 -0.49; Si(s) 1.76 -0.08 0.08"}, "run_times": ["a search for a fragment's poses with the learned potential PET-MAD (88 atoms): 194 s on 16 vCPUs (AMD EPYC).", "relaxations with a learned potential, and not DFT (88 atoms): 15 s on one shared H100.", "rev-vdW-DF2 relaxation of a slab, 6 runs (84 to 88 atoms): 23 to 196 s each on 16 vCPUs (AMD EPYC).", "rev-vdW-DF2 single point on a slab, with a search for lower electronic states, 3 runs (84 to 88 atoms): 16 to 276 s each on 16 vCPUs (AMD EPYC).", "r²SCAN+rVV10 single point on a slab, with a search for lower electronic states, 2 runs (84 to 88 atoms): 92 to 151 s each on 16 vCPUs (AMD EPYC).", "optB88-vdW single point on a slab, with a search for lower electronic states, 2 runs (84 to 88 atoms): 29 to 51 s each on 16 vCPUs (AMD EPYC).", "RPBE single point on a slab, with a search for lower electronic states, 2 runs (84 to 88 atoms): 39 to 41 s each on 16 vCPUs (AMD EPYC).", "rev-vdW-DF2 force constants of an adsorbate by finite differences in the DFT code (88 atoms): 519 s on 16 vCPUs (AMD EPYC)."]}